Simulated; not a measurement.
{"formula": "Ba2YO3F", "space_group": "P4/nmm", "property": "lattice thermal conductivity", "of": {"temperature_K": 300}, "method": {"name": "harmonic phonons by finite displacements in r²SCAN", "program": "Our DFT code for the forces and phonopy 4.13 for the interpolation, with our own scripts for the force constants and sums", "known_error": "In our tests of r²SCAN, 11 of 136 crystals with a measured structure had an imaginary mode, and in 7 crystals whose lowest mode was at 20i to 73i cm⁻¹, VASP's lay within 9 cm⁻¹ of it."}, "notes": ["The remaining notes are on the crystal's structure and ground state.", "The gap in r²SCAN is typically 20 to 30% too narrow, by our tests."], "caution": "Some of these results are doubtful; see the notes after them.", "values": {"conductivity_W_per_m_K": null}, "structure": {"origin_choice": 2, "cell": {"a": 4.367, "c": 13.661}, "sites": [["Ba", "2c", 0.25, 0.25, 0.1017], ["Ba", "2c", 0.25, 0.25, 0.38], ["Y", "2c", 0.25, 0.25, 0.7595], ["O", "2c", 0.25, 0.25, 0.919], ["O", "4f", 0.75, 0.25, 0.2642], ["F", "2c", 0.25, 0.25, 0.5746]], "relaxed_in": "r²SCAN", "starting_structure": "a calculated one, made by putting other elements into a structure from the Materials Project or the Crystallography Open Database and relaxing it with the learned potential PET-OMat"}, "ground_state": {"method": "r²SCAN", "program": "our DFT code", "energy_above_hull_meV_per_atom": 7, "magnetic_order": "none"}, "notes_on_the_results": {"notes": ["No conductivity was calculated, since the Boltzmann equation needs every phonon to be real.", "There are imaginary modes at 8 of the 12 wavevectors that were calculated. The lowest calculated mode is 91i cm⁻¹ at M. It has 64% of its kinetic energy on O, 19% on F and 16% on Ba, and moves the atoms mostly perpendicular to c. O moves furthest. So the crystal would distort at 0 K, unless zero-point motion prevents it. Heat can make such a structure stable, which harmonic phonons can't show."]}, "run_times": {"this_property": ["Our DFT code, r²SCAN single point, 13 runs (14 atoms, 64 k-points): 14 to 22 s each on 4 vCPUs (AMD EPYC), summing to 4.3 min.", "Our DFT code, r²SCAN single point, 70 runs: from 12 s (28 atoms, 32 k-points) to 31 s (56 atoms, 16 k-points) on 16 vCPUs (AMD EPYC), summing to 24 min.", "Our DFT code, r²SCAN DFPT permittivity and Born charges with their ground state (14 atoms, 32 k-points, further k-points of its own for the field's response): 12 s on 16 vCPUs (AMD EPYC).", "phonopy, phonon spectrum and thermal properties from given force constants (14 atoms): 2 s on 4 vCPUs (AMD EPYC).", "phonopy, phonon density of states from given force constants (14 atoms): 2 s on 4 vCPUs (AMD EPYC).", "Together these used 6.8 vCPU-hours."]}}